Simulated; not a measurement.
{"formula": "LiSn2SeS3", "space_group": "R-3m", "property": "Mössbauer parameters", "of": {"nucleus": "119Sn"}, "method": {"name": "r²SCAN", "program": "dft", "known_error": "In our tests its isomer shifts missed 27 measured ones by 0.12 mm/s on average, and its splittings were typically a quarter off, and too large for tin(II)."}, "notes": ["The parameters are for atoms at rest. Velocities are for the γ ray of 23.87 keV. The splitting has the sign of eQVzz, for the excited level's tabulated quadrupole moment Q of −132 mb (Stone, IAEA, INDC(NDS)-0833, 2021). A site's number counts its element's sites in the structure's order.", "The isomer shift is against CaSnO₃ or SnO₂, from the density at the nucleus by a straight line that is fitted to the measured shifts of 27 sites. How well it ranks similar crystals hasn't been tested.", "Spin–orbit coupling is left out, which can move the gradients at and beside Sn. In our tests it moved some heavy elements' by next to nothing, and Bi's in Bi₂Se₃ by over half."], "structure": {"cell": {"a": 7.66, "c": 19.32}, "sites": [["Li", "6c", 0, 0, 0.3918], ["Sn", "3a", 0, 0, 0], ["Sn", "9d", 0.5, 0, 0.5], ["Se", "6c", 0, 0, 0.2505], ["S", "18h", 0.1595, 0.8405, 0.0928]], "relaxed_in": "r²SCAN", "starting_structure": "a calculated one from the Alexandria database"}, "values": {"sites": {"Sn1": {"isomer_shift_mm_per_s": 3.35, "quadrupole_splitting_mm_per_s": 0.24, "Vzz_1e21_V_per_m2": -2.91, "asymmetry": 0, "Vzz_axis": "along c"}, "Sn2": {"isomer_shift_mm_per_s": 1.48, "quadrupole_splitting_mm_per_s": -0.17, "Vzz_1e21_V_per_m2": 2.01, "asymmetry": 0.2, "Vzz_axis": "towards a neighbouring Se"}}, "mean_isomer_shift_mm_per_s": 1.95}, "ground_state": {"method": "r²SCAN", "program": "dft", "energy_above_hull_meV_per_atom": 48, "magnetic_order": "none"}, "notes_on_the_results": {"notes": ["By Löwdin's projections, Sn1's valence shell holds 1.74 s and 1.70 p electrons, of which the p orbital along the axis of Vzz holds 0.58 electrons, and the two across it 0.56 each on average; Sn2's valence shell holds 1.27 s and 1.96 p electrons, of which the p orbital along the axis of Vzz holds 0.66 electrons, and the two across it 0.65 each on average. These counts move charge from anions to cations, so they compare only between sites with like neighbours, and to about 0.03 electron. In our tests an imbalance of under 0.2 electron followed the gradient poorly. In a few test crystals an s electron was worth about +3.6 mm/s of shift, and a p electron −0.4."]}, "run_times": {"this_property": ["r²SCAN single point with electric field gradients, 2 runs (14 atoms): 12 s (7×7×7 k-mesh) and 16 s (9×9×9 k-mesh) on 16 vCPUs (Intel Xeon).", "r²SCAN single point (14 atoms, 7×7×7 k-mesh): 12 s on 16 vCPUs (Intel Xeon).", "Together these used 11 vCPU-minutes."]}}